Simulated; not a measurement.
{"material": "Eu on GaN(000-1)", "family": "contacts to nitride semiconductors", "design": {"semiconductor": "GaN", "face": "(000-1)", "contact": "Eu"}, "name": "Eu on GaN(000-1)", "semiconductor": "GaN", "semiconductor_face": "(000-1)", "contact": "Eu", "contact_structure": "bcc", "contact_space_group": "Im-3m", "spin": "collinear, started from parallel moments", "terminating_element": null, "segregated_element": null, "method": "Periodic cells of alternating semiconductor and contact, each with two interfaces and its own orientation of the contact, which takes the strain. The learned potential PET-MAD chose each cell's endings and arrangement. Our DFT code then relaxed all but the semiconductor's middle in r²SCAN (PAW, 480 eV). That build's own runs of the bulk crystals set its energies and levels against tables of the crystals' lattices, energies of formation and HSE06 band edges. Those tables and the comparison with measurements were made beforehand, with older builds of our DFT code. A barrier joins r²SCAN's Fermi level to the bulk's HSE06 band edges through the electrostatic potential in that middle, with spin–orbit coupling in the valence edge. It is the named face's, and the interface energy is the mean of that face's and the opposite one's. The interface energy is against the bulk semiconductor and the strained contact, whose strain energy is r²SCAN's, at the chemical potentials given, which are in the middle of any range that is left free, and against the pure element for any added atoms. What any stress in that crystal adds to their difference is taken out. The comparison with measurements doesn't test that strain energy. The interface energy with no reservoir has each cell at the potentials that favour it least, of those that the two crystals allow. A relaxation has settled once its forces are under 0.12 eV/Å and the next step promises under 0.03 eV, or once they are under 0.35 eV/Å and two steps have gained under 0.03 eV.", "check_against_measurements": {"summary": "This method failed its comparison with measurements on such contacts. Against published electron barriers of 13 contacts on GaN and AlN, it was 1.16 eV off (root mean square), though studies of n-type and p-type layers differ by more than that among themselves. Within one study, the difference between two contacts was 1.00 eV off, which is worse than the 0.42 eV of predicting none. AlGaN₂, BN, most compounds and interface energies are unchecked. That comparison came before the search was made to favour stoichiometric faces, and a rerun of most of its cases was still worse than predicting none. The calculated gaps of GaN and AlN are 3.15 and 5.61 eV, against a measured 3.43 (Liu et al., MRS Proceedings) and 6.02 (Physical Review B 82, 075208, 2010). So these values are this method's, and aren't known to be a real contact's.", "properties": {}}, "notes": ["on this polar face the barrier is rough, as the potential's slope in the semiconductor's middle is followed in a straight line to the face", "every interface is clean and at 0 K; the search lets the outer 3 to 4 Å of each crystal mix, which for a reactive metal can take up most or all of the contact, as that may be only 11 Å thick", "the search is short and can miss the lowest arrangement, and the barriers have no image lowering or band bending", "the k-mesh is shifted to leave out the zone's centre, so states at a band's very edge aren't sampled; a negative barrier means that the Fermi level lies in the band, and its size is rough", "VASP supplied the band edges' small steps from the k-mesh to the true extrema, and the spin–orbit shift", "the learned potential was given Sr in place of Eu", "in choosing the cells, any more or less N than a stoichiometric face has was priced at whichever end of the semiconductor's range of chemical potentials favours it least", "the search could add or remove outer atoms, so the element that meets the contact needn't be the one that usually ends this face"], "caution": "Some of these results are doubtful; see the notes after them.", "electron_barrier_eV": 0.9, "hole_barrier_eV": 2.25, "hse06_band_gap_eV": 3.15, "interface_energy_J_per_m2": -0.41, "interface_energy_with_no_reservoir_J_per_m2": -0.26, "values_are": "means over the cells", "cells_without_a_result": 0, "barrier_standard_error_eV": 0.27, "barrier_standard_error_is": "from the 0.27 eV by which such a contact's cells usually scatter", "chemical_potentials_against_the_elements_eV": {"Ga": -0.65, "N": -0.65, "Eu": 0.0}, "cells": [{"contact_face": "(211)", "contact_strains_percent": [1.4, -4.4], "area_angstrom2": 70.4, "formula": "Eu20Ga67N69", "electron_barrier_eV": 0.9, "hole_barrier_eV": 2.25, "interface_energy_J_per_m2": -0.41, "rough_electron_barrier_at_the_opposite_face_eV": 0.85, "k_mesh": [4, 2, 1], "largest_force_eV_per_angstrom": 0.101, "relaxation_settled": true, "thickest_mixed_layer_angstrom": 3.5, "contact_atoms": 20, "contact_atoms_over_3.6_angstrom_from_the_semiconductors": 0, "structure_from_the_learned_potential": {"lattice_angstrom": [[6.377, -0.0, 0.0], [-0.0, 11.045, 0.0], [-1.934, 3.847, 34.416]], "species": ["Ga", "Ga", "N", "Eu", "Eu", "Eu", "N", "N", "Eu", "N", "Eu", "Eu", "Ga", "Ga", "Ga", "N", "N", "N", "N", "N", "N", "N", "N", "Ga", "Ga", "Ga", "Ga", "Ga", "Ga", "Ga", "Ga", "Ga", "Ga", "Ga", "Ga", "Ga", "N", "N", "N", "N", "N", "N", "N", "N", "Ga", "Ga", "Ga", "Ga", "Ga", "Ga", "Ga", "Ga", "N", "N", "N", "N", "N", "N", "N", "N", "Ga", "Ga", "Ga", "Ga", "Ga", "Ga", "Ga", "Ga", "N", "N", "N", "N", "N", "N", "N", "N", "Ga", "Ga", "Ga", "Ga", "Ga", "Ga", "Ga", "Ga", "N", "N", "N", "N", "N", "N", "N", "N", "Ga", "Ga", "Ga", "Ga", "Ga", "Ga", "Ga", "Ga", "N", "N", "N", "N", "N", "N", "N", "N", "Ga", "Ga", "Ga", "Ga", "Ga", "Ga", "Ga", "Ga", "N", "N", "N", "N", "N", "N", "N", "N", "Ga", "Ga", "Ga", "Ga", "Ga", "Ga", "Ga", "Ga", "N", "N", "N", "N", "N", "N", "N", "N", "Eu", "Eu", "Eu", "Eu", "Ga", "Eu", "N", "Eu", "Eu", "Eu", "Eu", "Eu", "Eu", "Eu", "Eu", "Eu"], "cartesian_positions_angstrom": [[1.129, 2.334, -13.849], [0.538, 11.045, -13.11], [4.097, 6.745, -12.864], [2.292, 4.823, -11.671], [2.225, 8.222, -11.866], [5.07, 6.38, -10.614], [4.21, 4.104, -10.404], [1.181, 6.588, -10.294], [2.771, 0.879, -10.666], [3.346, 9.504, -10.179], [5.662, 9.778, -10.486], [6.022, 2.638, -10.79], [3.495, 3.773, -8.687], [1.572, 6.501, -8.451], [3.176, 9.355, -8.317], [3.154, 5.502, -7.638], [1.63, 2.751, -9.135], [1.714, 8.282, -7.514], [6.441, 11.131, -7.451], [3.191, 0.132, -7.488], [4.869, 2.824, -7.541], [4.826, 8.331, -7.536], [6.49, 5.505, -7.467], [1.64, 1.319, -7.691], [4.815, 6.405, -7.539], [0.319, 3.57, -7.794], [4.859, 0.987, -8.325], [0.118, 9.255, -7.528], [0.058, 5.494, -5.463], [1.69, 8.242, -5.519], [-0.003, 0.074, -5.44], [1.54, 2.738, -5.562], [3.116, 5.438, -5.588], [4.766, 8.318, -5.456], [3.203, 0.03, -5.532], [4.744, 2.782, -5.575], [4.761, 6.426, -5.006], [6.415, 9.197, -4.961], [4.773, 0.949, -4.876], [6.335, 3.683, -4.85], [1.622, 6.437, -4.876], [3.206, 9.228, -4.878], [1.608, 0.902, -4.833], [3.148, 3.66, -4.898], [4.783, 6.443, -2.917], [6.377, 9.204, -2.917], [4.783, 0.92, -2.917], [6.377, 3.682, -2.917], [1.594, 6.443, -2.917], [3.188, 9.204, -2.917], [1.594, 0.92, -2.917], [3.188, 3.682, -2.917], [-0.0, 5.522, -2.277], [1.594, 8.284, -2.277], [0.0, 0.0, -2.277], [1.594, 2.761, -2.277], [3.188, 5.522, -2.277], [4.783, 8.284, -2.277], [3.188, -0.0, -2.277], [4.783, 2.761, -2.277], [-0.0, 5.522, -0.32], [1.594, 8.284, -0.32], [0.0, 0.0, -0.32], [1.594, 2.761, -0.32], [3.188, 5.522, -0.32], [4.783, 8.284, -0.32], [3.188, -0.0, -0.32], [4.783, 2.761, -0.32], [4.783, 6.443, 0.32], [6.377, 9.204, 0.32], [4.783, 0.92, 0.32], [6.377, 3.682, 0.32], [1.594, 6.443, 0.32], [3.188, 9.204, 0.32], [1.594, 0.92, 0.32], [3.188, 3.682, 0.32], [4.783, 6.443, 2.277], [6.377, 9.204, 2.277], [4.783, 0.92, 2.277], [6.377, 3.682, 2.277], [1.594, 6.443, 2.277], [3.188, 9.204, 2.277], [1.594, 0.92, 2.277], [3.188, 3.682, 2.277], [-0.0, 5.522, 2.917], [1.594, 8.284, 2.917], [0.0, 0.0, 2.917], [1.594, 2.761, 2.917], [3.188, 5.522, 2.917], [4.783, 8.284, 2.917], [3.188, -0.0, 2.917], [4.783, 2.761, 2.917], [0.0, 5.523, 4.873], [1.593, 8.287, 4.866], [0.001, 0.003, 4.867], [1.594, 2.764, 4.867], [3.189, 5.524, 4.867], [4.785, 8.287, 4.865], [3.189, 0.005, 4.872], [4.783, 2.765, 4.866], [4.78, 6.447, 5.508], [6.376, 9.207, 5.509], [4.786, 0.927, 5.508], [6.376, 3.679, 5.515], [1.597, 6.446, 5.506], [3.189, 9.203, 5.501], [1.592, 0.926, 5.508], [3.188, 3.683, 5.514], [3.189, 9.192, 7.446], [4.774, 6.454, 7.456], [6.376, 9.212, 7.461], [4.796, 0.936, 7.457], [1.604, 6.453, 7.453], [1.582, 0.934, 7.458], [3.188, 3.678, 7.464], [6.375, 3.671, 7.467], [3.19, 0.001, 8.039], [6.377, 5.525, 8.051], [1.594, 8.289, 8.102], [4.782, 8.29, 8.11], [3.188, 5.518, 8.109], [6.377, 0.005, 8.103], [1.598, 2.769, 8.131], [4.775, 2.768, 8.136], [3.197, 11.038, 9.937], [0.01, 5.538, 9.955], [1.561, 8.315, 10.058], [3.189, 5.507, 10.051], [4.82, 8.319, 10.07], [0.001, 11.027, 10.066], [1.595, 2.766, 10.096], [4.779, 2.762, 10.104], [1.572, 6.444, 10.749], [1.603, 0.911, 10.751], [3.182, 9.224, 10.777], [0.004, 9.219, 10.751], [4.809, 6.438, 10.754], [4.781, 0.908, 10.764], [6.375, 3.7, 10.779], [3.187, 3.696, 10.804], [3.198, 7.278, 12.41], [3.118, 0.161, 12.676], [0.009, 1.798, 12.628], [6.268, 5.281, 12.758], [3.09, 3.743, 12.844], [6.483, 9.216, 13.278], [1.302, 0.069, 14.55], [2.667, 9.539, 15.955], [2.513, 2.118, 15.49], [2.762, 5.645, 15.738], [6.03, 11.313, 16.353], [5.659, 3.677, 18.173], [5.916, 7.538, 17.744], [2.861, 1.21, 19.957], [2.356, 5.095, 19.904], [2.875, 8.79, 20.185]]}, "structure_relaxed_in_r2scan": {"lattice_angstrom": [[6.377, 0.0, 0.0], [0.0, 11.045, 0.0], [-2.72, 2.723, 32.604]], "species": ["Ga", "Ga", "N", "Eu", "Eu", "Eu", "N", "N", "Eu", "N", "Eu", "Eu", "Ga", "Ga", "Ga", "N", "N", "N", "N", "N", "N", "N", "N", "Ga", "Ga", "Ga", "Ga", "Ga", "Ga", "Ga", "Ga", "Ga", "Ga", "Ga", "Ga", "Ga", "N", "N", "N", "N", "N", "N", "N", "N", "Ga", "Ga", "Ga", "Ga", "Ga", "Ga", "Ga", "Ga", "N", "N", "N", "N", "N", "N", "N", "N", "Ga", "Ga", "Ga", "Ga", "Ga", "Ga", "Ga", "Ga", "N", "N", "N", "N", "N", "N", "N", "N", "Ga", "Ga", "Ga", "Ga", "Ga", "Ga", "Ga", "Ga", "N", "N", "N", "N", "N", "N", "N", "N", "Ga", "Ga", "Ga", "Ga", "Ga", "Ga", "Ga", "Ga", "N", "N", "N", "N", "N", "N", "N", "N", "Ga", "Ga", "Ga", "Ga", "Ga", "Ga", "Ga", "Ga", "N", "N", "N", "N", "N", "N", "N", "N", "Ga", "Ga", "Ga", "Ga", "Ga", "Ga", "Ga", "Ga", "N", "N", "N", "N", "N", "N", "N", "N", "Eu", "Eu", "Eu", "Eu", "Ga", "Eu", "N", "Eu", "Eu", "Eu", "Eu", "Eu", "Eu", "Eu", "Eu", "Eu"], "cartesian_positions_angstrom": [[1.318, 2.15, -13.626], [1.224, 10.489, -13.819], [4.303, 6.288, -12.362], [2.886, 4.502, -11.286], [2.445, 7.807, -11.557], [5.637, 6.331, -10.343], [4.73, 4.085, -9.711], [1.622, 6.1, -10.134], [2.802, 0.318, -10.961], [3.596, 9.266, -10.186], [5.696, 10.071, -10.842], [5.994, 2.446, -10.822], [3.371, 3.689, -8.154], [1.661, 6.413, -8.24], [3.249, 9.238, -8.275], [3.16, 5.485, -7.393], [1.58, 2.87, -7.648], [1.714, 8.229, -7.504], [6.344, 11.005, -7.463], [3.12, 0.018, -7.546], [4.789, 2.672, -7.344], [4.816, 8.334, -7.434], [6.388, 5.576, -7.444], [1.462, 0.932, -8.327], [4.731, 6.481, -7.474], [-0.173, 3.755, -8.06], [4.756, 0.879, -8.272], [0.122, 9.153, -8.162], [0.043, 5.509, -5.456], [1.634, 8.289, -5.558], [-0.006, 0.007, -5.543], [1.59, 2.761, -5.608], [3.135, 5.478, -5.436], [4.795, 8.379, -5.46], [3.163, 0.023, -5.596], [4.78, 2.71, -5.453], [4.777, 6.452, -4.913], [6.421, 9.206, -4.867], [4.767, 0.882, -4.849], [6.388, 3.674, -4.874], [1.595, 6.459, -4.848], [3.184, 9.235, -4.868], [1.584, 0.947, -4.901], [3.172, 3.653, -4.86], [4.783, 6.443, -2.917], [6.377, 9.204, -2.917], [4.783, 0.92, -2.917], [6.377, 3.682, -2.917], [1.594, 6.443, -2.917], [3.188, 9.204, -2.917], [1.594, 0.92, -2.917], [3.188, 3.682, -2.917], [0.0, 5.522, -2.277], [1.594, 8.284, -2.277], [0.0, 0.0, -2.277], [1.594, 2.761, -2.277], [3.188, 5.522, -2.277], [4.783, 8.284, -2.277], [3.188, 0.0, -2.277], [4.783, 2.761, -2.277], [0.0, 5.522, -0.32], [1.594, 8.284, -0.32], [0.0, 0.0, -0.32], [1.594, 2.761, -0.32], [3.188, 5.522, -0.32], [4.783, 8.284, -0.32], [3.188, 0.0, -0.32], [4.783, 2.761, -0.32], [4.783, 6.443, 0.32], [6.377, 9.204, 0.32], [4.783, 0.92, 0.32], [6.377, 3.682, 0.32], [1.594, 6.443, 0.32], [3.188, 9.204, 0.32], [1.594, 0.92, 0.32], [3.188, 3.682, 0.32], [4.783, 6.443, 2.277], [6.377, 9.204, 2.277], [4.783, 0.92, 2.277], [6.377, 3.682, 2.277], [1.594, 6.443, 2.277], [3.188, 9.204, 2.277], [1.594, 0.92, 2.277], [3.188, 3.682, 2.277], [0.0, 5.522, 2.917], [1.594, 8.284, 2.917], [0.0, 0.0, 2.917], [1.594, 2.761, 2.917], [3.188, 5.522, 2.917], [4.783, 8.284, 2.917], [3.188, 0.0, 2.917], [4.783, 2.761, 2.917], [0.0, 5.52, 4.876], [1.594, 8.284, 4.868], [0.001, 0.003, 4.87], [1.595, 2.764, 4.871], [3.189, 5.52, 4.87], [4.784, 8.284, 4.867], [3.189, 0.004, 4.873], [4.783, 2.765, 4.87], [4.78, 6.444, 5.506], [6.377, 9.206, 5.506], [4.785, 0.926, 5.505], [6.377, 3.678, 5.516], [1.598, 6.443, 5.507], [3.189, 9.204, 5.498], [1.593, 0.926, 5.508], [3.189, 3.682, 5.518], [3.19, 9.19, 7.447], [4.772, 6.446, 7.458], [6.377, 9.206, 7.461], [4.796, 0.935, 7.458], [1.607, 6.446, 7.459], [1.584, 0.935, 7.463], [3.188, 3.674, 7.477], [6.377, 3.663, 7.476], [3.191, -0.001, 8.042], [6.377, 5.522, 8.056], [1.597, 8.284, 8.092], [4.782, 8.282, 8.097], [3.19, 5.516, 8.116], [6.377, 0.003, 8.092], [1.598, 2.764, 8.135], [4.779, 2.762, 8.134], [3.206, 11.043, 9.944], [0.006, 5.53, 9.965], [1.564, 8.308, 10.054], [3.189, 5.482, 10.076], [4.811, 8.304, 10.06], [0.0, 11.026, 10.056], [1.606, 2.771, 10.121], [4.766, 2.766, 10.118], [1.575, 6.443, 10.75], [1.603, 0.903, 10.752], [3.189, 9.216, 10.764], [0.002, 9.214, 10.709], [4.804, 6.442, 10.77], [4.776, 0.899, 10.769], [6.372, 3.697, 10.781], [3.189, 3.682, 10.798], [3.152, 7.284, 12.416], [3.023, 0.047, 12.685], [-0.036, 1.749, 12.599], [6.29, 5.319, 12.749], [3.123, 3.751, 12.902], [6.297, 9.202, 13.138], [1.057, 0.03, 14.234], [2.374, 9.261, 15.55], [2.201, 1.869, 15.348], [2.386, 5.489, 15.468], [5.765, 11.12, 16.165], [5.302, 3.694, 16.023], [5.716, 7.284, 16.8], [2.456, -0.266, 18.824], [1.796, 3.572, 18.552], [2.578, 7.359, 18.843]]}}], "notes_on_the_results": {"notes": ["in cell 1 none of the contact's atoms is clear of the semiconductor's, so the Fermi level is the reacted layer's, which needn't be a metal", "a thin film of so reactive a metal may not keep the strain whose energy is taken out of the interface energy, and that strain energy is worth about 0.02 J/m², or 2% of a typical 1 J/m²", "in its cell the two crystals have mixed, so the interface isn't abrupt: the barrier there is that of the mixed layer found, and not of the contact's own crystal and face, and the interface energy includes the heat of that reaction, as far as this thin cell and short search let it go", "the search could add or remove atoms at the chemical potentials given, as if from a reservoir, and the interface energy includes what that gained; had the two crystals been their only source, with pure elements left over, the same cells would give −0.26 J/m², or less if those elements reacted in turn", "in cell 1 the thin contact has sheared, changed its structure or lost its order, as most atoms in its middle have left its crystal's sites, and the interface energy includes what that gained", "the learned potential has this contact's own cell up to 8% from r²SCAN's, so its choice of cells is less sure", "the learned potential has no spin; in r²SCAN the moments were started parallel, and some may have turned over; no other start was tried, though another order may lie lower, and the real crystal may be antiferromagnetic or nonmagnetic"]}, "run_times": ["structure search with the learned potential PET-MAD, 2 runs (156 to 170 atoms): 705 to 819 s each on 16 vCPUs (AMD EPYC).", "r²SCAN relaxation in our DFT code (156 atoms): 3,366 s on 16 vCPUs (Intel Xeon).", "r²SCAN relaxation of a contact's cell in our DFT code, 2 runs (156 atoms): 146 to 750 s each on 32 vCPUs (AMD EPYC).", "r²SCAN single point of a contact's cell in our DFT code (156 atoms): 134 s on 60 vCPUs (AMD EPYC).", "r²SCAN single point of the bulk semiconductor in our DFT code (4 atoms): 3 s on 16 vCPUs (AMD EPYC).", "r²SCAN single points of the bulk references in our DFT code, 2 runs (1 to 4 atoms): 4 to 6 s each on 8 vCPUs (AMD EPYC, Intel Xeon).", "r²SCAN single points of the bulk references in our DFT code, 2 runs (2 to 4 atoms): 5 to 7 s each on 16 vCPUs (AMD EPYC).", "r²SCAN relaxation of the bulk contact, strained and unstrained, in our DFT code (1 atoms): 34 s on 4 vCPUs (AMD EPYC)."]}